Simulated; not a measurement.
{"formula": "Ca4Al2Sn5", "space_group": "P2/m", "property": "orbital make-up of the electronic states", "method": {"name": "r²SCAN, with Löwdin's projections of the states", "program": "our DFT code", "known_error": "In our tests on 61 crystals, our DFT code and VASP agreed within 0.05 eV on a centre and 1 point on a share nine times in ten, but another choice of orbitals often changes a share by 10 to 60% of itself, and typically moves a centre by 0.1 eV, or by 0.3 for an early metal's d and 0.7 for a metal's p."}, "notes": ["Our DFT code projects the states on free atoms' orbitals, made orthogonal by Löwdin's method, and our own script averages over energy, so counts and shares are approximate.", "A shell's centre is the mean energy of the middle 80% of its filled states, over all its element's atoms, and its marks are the means around their 10% and 90% points. Its count includes its share of the bonds, so a formally empty shell has one too.", "Energies are from the Fermi level, and states are counted down to −17 eV. A shell may have gaps between its marks, so its centre is a mean and needn't be a level. Weight in a distant band can pull a mark far out, and the centre too.", "Densities of states are of both spins, and are converged to about 5%, except beside narrow peaks and in dips. Those at the Fermi level are averaged over about 0.1 eV, so beside a steep edge they take in its tail.", "The rest of the states lies in shells that aren't named, such as most elements' outer s, or in no orbital, as between the atoms. Most metals' empty p shells aren't projected on, so their neighbours' counts and shares take in part of that weight.", "The empty d shell of Ca is projected on for the shares, and not for the counts.", "The d shell of Ca is wide enough to take in part of the neighbours' states, so its weight at the Fermi level can be too high.", "These states are calculated without spin–orbit coupling, which would split Sn 5p."], "values": {"filled_shells": {"Al 3p": {"electrons_per_atom": 2.6, "centre_eV": -2.66, "lower_mark_eV": -7.2, "upper_mark_eV": -0.6}, "Sn 5s": {"electrons_per_atom": 1.5, "centre_eV": -7.25, "lower_mark_eV": -9.3, "upper_mark_eV": -2.6}, "Sn 5p": {"electrons_per_atom": 3.2, "centre_eV": -2.32, "lower_mark_eV": -5.9, "upper_mark_eV": -0.6}}, "states_at_the_fermi_level_per_eV_per_atom": 0.27, "mean_states_per_eV_per_atom_in_ranges_from_the_fermi_level": {"−1.5 to 0 eV": 0.52, "−0.3 to 0 eV": 0.32, "0 to 0.3 eV": 0.28, "0 to 1.5 eV": 0.39}, "shares_at_the_fermi_level_percent": {"Sn 5p": 45, "Ca 3d": 30, "Al 3p": 14, "Sn 5s": 7, "the rest": 5}, "states_at_the_fermi_level_per_eV_per_atom_of_its_element": {"Ca 3d": 0.22, "Al 3p": 0.21, "Sn 5s": 0.04, "Sn 5p": 0.27}}, "structure": {"cell": {"a": 7.645, "b": 4.619, "c": 8.802, "beta": 90.79}, "sites": [["Ca", "2m", 0.2397, 0, 0.3776], ["Ca", "2m", 0.2766, 0, 0.8693], ["Al", "2n", 0.4218, 0.5, 0.6227], ["Sn", "1b", 0, 0.5, 0], ["Sn", "2n", 0.0761, 0.5, 0.6543], ["Sn", "2n", 0.382, 0.5, 0.1251]], "relaxed_in": "r²SCAN", "starting_structure": "a calculated one from the Alexandria database"}, "ground_state": {"method": "r²SCAN", "program": "our DFT code", "energy_above_hull_meV_per_atom": 76, "magnetic_order": "none"}, "notes_on_the_results": {"notes": ["Within 1.5 eV of the Fermi level the density of states, per eV and atom and averaged over about 0.1 eV, is highest (0.66) at −1.40 eV. Within 1.5 eV of the Fermi level it is lowest (0.27) at +0.05 eV."]}, "run_times": {"this_property": ["Our DFT code, r²SCAN single point with density of states, 2 runs (11 atoms, 160 k-points, 1,008-point k-mesh for the density of states): 62 to 75 s each on 16 vCPUs (Intel Xeon).", "Of these, the runs added for the analysis of the shells (methods run: r²SCAN) used 17 vCPU-minutes.", "Of these, the runs added for the analysis of the Fermi level (methods run: r²SCAN) used 20 vCPU-minutes.", "A calculation may also rest on runs that weren't added for it."]}}